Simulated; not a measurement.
{"formula": "RbTbSnBr6", "space_group": "P312", "property": "relaxed structure and formation energy", "method": {"name": "r²SCAN+rVV10", "program": "our DFT code"}, "notes": ["A learned potential took the relaxation's first steps, and DFT finished it. No distortion of lower symmetry was looked for, except any that an order of spins or orbitals brings, so the crystal may be unstable against one.", "The values with spin–orbit coupling rest on a further run, with no atom moved. All the others leave it out.", "The hull is built from a list of measured and predicted phases of these elements, in the same method. Most of those were relaxed by a learned potential and then loosely by DFT, which in a few left the potential's cell as it was.", "Our list of phases has no other structure of this formula, so none was compared.", "Tb is calculated as trivalent, with its 4f electrons held in the core, so their moment and levels are left out. Its PAW file is pslibrary's, regenerated with an added f projector that was set by agreement with VASP.", "Holding 4f in the core leaves false steps in formation energy from one lanthanide to the next. The energy above the hull mostly cancels these steps. A frozen 4f shell overstates the lanthanides' contraction. In our r²SCAN tests against measured cells, insulators' volumes were typically 2% too large with Pr or Nd and 1 to 2% too small with Dy to Tm, against 0.5% too large with Y, La or Lu.", "The gap in r²SCAN+rVV10 is usually too narrow, but the 4f levels that are left out, above all Pr's and Tb's, can really lie inside a wide gap, and make the real one narrower still.", "With spin–orbit coupling a gap in r²SCAN+rVV10 is usually too narrow, so it needn't be nearer the real one than the gap without.", "Its values with spin–orbit coupling are our DFT code's without it, plus the changes that VASP finds in r²SCAN, since our DFT code can't add it with our PAW files that hold 4f electrons in the core."], "values": {"formation_energy_eV_per_atom": -1.664, "energy_above_hull_meV_per_atom": 39, "band_gap_eV": 3.69, "gap_is_direct": true, "least_direct_gap_eV": 3.69, "density_g_per_cm3": 4.07, "volume_Å3_per_atom": 38.15, "magnetic_order_without_4f_moments": "none", "formation_energy_with_spin_orbit_eV_per_atom": -1.656, "band_gap_with_spin_orbit_eV": 3.46, "least_direct_gap_with_spin_orbit_eV": 3.46, "dimensions_of_bonding": 3, "is_polar": false, "nearest_neighbours_Å": {"Tb–Br": 2.81, "Sn–Br": 2.96, "Rb–Br": 3.37}, "neighbours": {"Rb": "6 Br at 3.37 Å [RbBr₆ octahedron, angles 85 to 93°]", "Tb": "6 Br at 2.81 Å [TbBr₆ octahedron, angles 85 to 97°]", "Sn": "6 Br at 2.96 Å [SnBr₆ octahedron, angles 80 to 97°]", "Br": "1 Tb at 2.81 Å, 1 Sn at 2.96 Å and 1 Rb at 3.37 Å"}, "lowest_mixture_of_other_formulas": [{"formula": "RbSn2Br5", "space_group": "I4/mcm", "share_of_atoms": 0.444, "formation_energy_eV_per_atom": -1.161, "structure_is_from": "the Materials Project"}, {"formula": "TbBr3", "space_group": "Cmcm", "share_of_atoms": 0.333, "formation_energy_eV_per_atom": -2.144, "structure_is_by_analogy": true}, {"formula": "Rb2TbBr5", "space_group": "Pnma", "share_of_atoms": 0.222, "formation_energy_eV_per_atom": -2.128, "structure_is_by_analogy": true}], "energy_above_that_mixture_meV_per_atom": 39}, "structure": {"cell": {"a": 7.535, "c": 6.983}, "sites": [["Rb", "1a", 0, 0, 0], ["Tb", "1d", "1/3", "2/3", 0.5], ["Sn", "1f", "2/3", "1/3", 0.5], ["Br", "6l", 0.0159, 0.3818, 0.265]], "relaxed_in": "r²SCAN+rVV10", "before_relaxation": {"source": "a calculated one from the Alexandria database", "space_group": "P312", "cell": {"a": 7.616, "c": 7.52}, "sites": [["Rb", "1a", 0, 0, 0], ["Tb", "1d", "1/3", "2/3", 0.5], ["Sn", "1f", "2/3", "1/3", 0.5], ["Br", "6l", 0.0172, 0.3796, 0.2812]]}}, "notes_on_the_results": {"notes": ["Through its 6 Br, Tb shares edges with 3 Sn. Through its 6 Br, Sn shares edges with 3 Tb. That count leaves out Rb.", "The formation energy is relative to bcc Rb, hcp Tb (taken without spin, though weak 5d moments would lower that metal by about 20 meV per atom in r²SCAN with 4f frozen), grey Sn and solid Br₂.", "No moments survive from a start with parallel spins.", "The band gap is direct, at a point near k = (0.67, −0.33, 0.22). Here k is in the reciprocal axes of the conventional cell.", "In VASP's r²SCAN, the gap with spin–orbit coupling is 3.51 eV, against 3.74 eV without it. Its band edges weren't searched for again with spin–orbit coupling, so its gap with that may be too wide."], "on_the_method": {"known_error": "On compounds with a large volume per atom in our tests, it missed measured formation enthalpies by 0.06 eV per atom and volumes by 1.7% on average. Its competing phases and elements may have used any of our builds. Put on one zero, their energies agreed within 0.13 meV per atom in nine of ten, but about one magnetic run in fifty ended in another state."}}, "run_times": {"relaxation_and_ground_state": ["The learned potential PET-OMat, first guess at the structure, which DFT may not use (9 atoms): 7 s on 4 vCPUs (Intel Xeon).", "Our DFT code, r²SCAN+rVV10 single point (9 atoms, 3×3×3 k-mesh, spin-polarised): 17 s on 4 vCPUs (Intel Xeon).", "Our DFT code, r²SCAN+rVV10 relaxation, 2 runs (9 atoms): 15 s (36 k-points, 2 steps) and 30 s (3×3×3 k-mesh, 7 steps) on 4 vCPUs (Intel Xeon).", "Our DFT code, r²SCAN+rVV10 relaxation (9 atoms, 150 k-points, 2 steps): 9 s on 16 vCPUs (Intel Xeon).", "Our DFT code, r²SCAN+rVV10 single point with band energies, 2 runs (9 atoms, 36 k-points): 14 s (bands at 8 k-points) and 32 s (bands at 40 k-points) on 4 vCPUs (Intel Xeon)."]}}